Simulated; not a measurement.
{"defect": "a dangling bond on Si, backed by three O", "passivant": "Br", "place": "4.6 Å into the amorphous SiO₂ from interface 1, the Si face, (0001), of 4H-SiC under SiO₂", "stack": "SiO₂ on the polar faces of 4H-SiC", "series": ["one dangling bond's passivants (at H189, a dangling bond on Si, backed by three O) in a stack of SiO₂ on the polar faces of 4H-SiC, by the passivant", "Br on the dangling bonds in a stack of SiO₂ on the polar faces of 4H-SiC"], "model": "The clean cell has 282 atoms and is 11.1 × 11.1 Å in the plane. It repeats 15 Å of 4H-SiC and 11 Å of amorphous SiO₂, with no vacuum. In the plane the 4H-SiC has r²SCAN's lattice constant (a = 3.078 Å). The film is one small, fully bonded network of about 2.2 g/cm³, which stands in for the glass. Interface 1 has 11 Si–O bonds to the film, with one C adatom on three Si. Interface 2 has eight C–Si and three C–O bonds to the film. The cell is one of 48 networks that were annealed by switching bonds under a model of springs, with eight H atoms on chosen sorts of site. The learned potential PET-MAD relaxed the lowest, and r²SCAN chose among eight for a low energy, a clean gap, a small field in the channel and a usual density. The cell was aged until 47 anneals and pushes with PET-MAD proposed nothing that r²SCAN put 0.01 eV lower. r²SCAN then relaxed its atoms and its period. A real interface has many local structures, and this is only one.", "method": "Plane-wave PAW DFT in our DFT code, with waves that fade out about a cutoff of 510 eV and end at 561, the one k-point (¼, ¼, ¼) and 0.01 eV of Gaussian smearing. The meta-GGA r²SCAN and the screened hybrid HSE06 each relaxed all the atoms, at a fixed lattice. The learned potential PET-MAD, which knows no charge, relaxed 12 starts of the bare defect and 40 with the passivant, and proposed their forms. Rough neutral single points, and then the relaxed states' orbitals, suggested which charges could be stable with the Fermi level between about -1.6 and 4.7 eV on HSE06's scale below. No charge past ±4 was tried, nor past ±2 in a cell that differs from the clean one only by an O atom or an added H. r²SCAN relaxed the likeliest forms, and any that were built by rule, with the charge +1, 0 or −1 when bare and +1 or 0 with the passivant. In each charge that the passivated one held, it also relaxed any new form among the lowest two that another learned potential found from those forms and 32 or more distortions. For the passivated defect that search had two rounds, whose starts and forms are counted together, repeats included. The second had more and other distortions, and handed up to twice as many forms to r²SCAN. HSE06 relaxed the lowest of them, and further starts. Each charge's lowest state was then solved again with a free spin and a search for lower electronic states. A charge counts only if it stays at the defect, and its periodic images are removed by this study's own solution of Komsa and Pasquarello's model for layered dielectrics. The single points are only of the charges that HSE06 holds. So small a cell can't show a shallow level. A layer's band edges are calculated apart, in the same functional on a k-mesh, and lined up by the potential at its inner atoms. They are the bulk material's, and lack a thin layer's confinement, though a monolayer's are those of the lone sheet. A crystal's have r²SCAN's shift from spin–orbit coupling, which nothing else has, and a glass's lie in the tails of its bands. No energy has vibrations or temperature.", "known_errors": "Against 10 measured activation energies of H₂'s reaction with dangling bonds and of the H's loss, with zero-point terms, HSE06 was 0.35 eV off on average (16% of their size). That missed our marks, but beat predicting no change between like cases. The others' mean misses were: HISS 0.36 eV (17%), r²SCAN 0.39 eV (18%). At the Si and Ge of a channel, its barriers counted from H₂ in the gas were on average 0.33 eV too low (21%), and its energies to free an H atom 0.48 eV too high (18%). Some of the measured barriers count from H₂ dissolved in the oxide, which could move that first error by 0.1 eV (6%) either way. Those are all in Si, SiGe, SiC or SiO₂, and no other material's, passivant's or step's energy was checked. r²SCAN's anharmonic X–H stretches were on average 2.6% from 12 measured ones, some of them on free surfaces. That failed our check, as it did no better between like cases than predicting no change. Against 10 measured levels of dangling bonds at Si and SiC under SiO₂, HSE06 was 0.58 eV off on average (28% of the gap). That failed our check, as it did no better between like cases than predicting no change. On Si its +1/0 levels were on average 0.31 eV too low (28%), and its 0/−1 levels 0.13 eV too high (12%). On SiC those of a C adatom over a second-layer C, which may not be the measured centre, were 2.01 eV too high (62%). On the hollow site, which was tried afterwards, its +1/0 level was 0.43 eV too low (13%), and its 0/−1 level 0.92 eV too high (28%). Against 46 measured levels of main-group defects in bulk crystals, placed in the middle of such stacks' channels, HSE06 gave a value for 43, and was 0.13 eV off on average (7% of the gap). That missed our marks, but beat predicting no change between like cases. Against 24 measured levels of transition metals placed likewise, HSE06 was 0.18 eV off on average (13% of the gap). That passed our check. Against 9 measured levels in insulators, which are less surely assigned, HSE06 gave a value for 7, and was 0.54 eV off on average (8% of the insulator's calculated gap), mostly too low. That missed our marks, but beat predicting no change between like cases. Against 36 measured valence offsets at insulators, HSE06 was 0.73 eV off on average (36% of their size), mostly too low. That missed our marks, but beat predicting no change between like cases. HSE06's isotropic hyperfine couplings were a median of 22% from 9 measured ones. That missed our marks, but beat predicting no change between like cases. This stack's HSE06 barrier for holes from 4H-SiC into amorphous SiO₂, at its (0001) face, is 0.64 eV (23%) under the median of 4 laboratories' measurements, which span 1.1 eV. This stack's HSE06 barrier for electrons from the valence edge of 4H-SiC into amorphous SiO₂, at its (0001) face, is 0.72 eV (12%) under one laboratory's measurement. A 4×4 k-mesh moved r²SCAN's formation energies of seven defects by up to 0.03 eV (about 1%) in a stack on Si that is 12 Å wide, and a Si vacancy's by 0.18 eV (about 5%) in one of 11 Å. The search for forms had one round unless the method says two, and it can miss a lower one, above all in a glass. After one round, a harder search put some charge over 0.1 eV lower in r²SCAN in 18 of 70 random defects, by 0.55 eV on average (19% of those formation energies) and up to 1.3. After two, a third round did so in 8 of 50 others, by 0.47 eV on average (23% of those formation energies) and up to 1.0. A state with fewer than two unpaired electrons had our DFT code's light search for lower electronic states, and its standard one lowered none of 180 such states. In 139 defects, VASP's r²SCAN levels on the same structures differed by 0.02 eV on average (0.8% of the first layer's HSE06 gap). In 73 cases drawn at random, a wider search from another seed found a passivated form over 0.1 eV lower in r²SCAN for 21, by up to 3.44 eV (74% of its binding energy). In 69 cases, VASP's r²SCAN binding energy on the same structures differed by 0.03 eV on average (0.5%).", "notes": ["The stack was built round an H atom at this site, so a larger passivant may have less room than one that was there as the insulator grew.", "In each charge the search preferred forms in which the passivant stays as a cap on that atom. One with other bonds can be lower.", "Bare: The defect may have further levels in its own layer's wider gap, since a charge whose orbital lies in the bands of 4H-SiC can't be kept on it here.", "With the passivant: None of the other charges that were tried gave HSE06 a deep level in that range. This cell can't show a shallow level.", "With the passivant: The defect may have further levels in its own layer's wider gap, since a charge whose orbital lies in the bands of 4H-SiC can't be kept on it here."], "conventions": "Edges, levels and orbitals count from each functional's own valence edge of 4H-SiC, where that layer comes nearest to the bare defect. A built-in field makes that edge vary with depth, which moves any energy that changes the charge. A binding energy is what it takes to remove the passivant, and a reaction energy is negative where passivation gives energy off. An energy at an edge or at mid-gap has the Fermi level there in 4H-SiC, and each defect in its lowest held charge. Atoms keep their numbers in the clean stack, added ones follow those, and z runs across the layers. Each near atom is at its periodic image nearest the defect, so a bond may cross the cell's edge. An IAO charge is an atom's charge in our DFT code's intrinsic atomic orbitals.", "band_edges_eV": {"HSE06": {"4H-SiC": {"valence": 0.0, "conduction": 3.13}, "amorphous SiO₂": {"valence": -2.35, "conduction": 5.12}}, "HISS": {"4H-SiC": {"valence": 0.0, "conduction": 3.67}, "amorphous SiO₂": {"valence": -2.7, "conduction": 5.84}}, "TASK": {"4H-SiC": {"valence": 0.0, "conduction": 2.96}, "amorphous SiO₂": {"valence": -2.17, "conduction": 6.33}}, "r²SCAN": {"4H-SiC": {"valence": 0.0, "conduction": 2.6}, "amorphous SiO₂": {"valence": -1.92, "conduction": 4.44}}, "G₀W₀ from HSE06, in the bulk crystal, on HSE06's scale, with no like correction to the defect's levels": {"known_error": "G₀W₀'s edges aren't shown to be better than the hybrids'. It has no vertex terms or vibrations, its gap of Si is 1.41 eV, or 26% over the 1.12 measured at room temperature, and a start from r²SCAN made seven crystals' gaps 6 to 15% narrower.", "4H-SiC": {"valence": -0.68, "conduction": 3.01}}}, "binding_energy_eV": {"against a free Br atom": {"with both in charge 0": {"HSE06": 3.79, "HISS": 3.85, "r²SCAN": 3.97}, "at the valence edge": {"HSE06": 1.72, "HISS": 1.44, "r²SCAN": 2.47}, "at mid-gap": {"HSE06": 3.29, "HISS": 3.28, "r²SCAN": 3.77}, "at the conduction edge": {"HSE06": 3.76, "HISS": 3.8, "r²SCAN": 3.97}}}, "reaction_energy_at_mid-gap_eV": {"exchanging atoms with Br₂ molecules": {"HSE06": -2.15, "HISS": -2.22, "r²SCAN": -2.62}, "from HBr, giving off 1/2 H₂": {"HSE06": -1.61, "HISS": -1.65, "r²SCAN": -2.09}}, "effect on the gap of 4H-SiC": {"bare, it has a deep level in the gap; with the passivant, it is neutral across the gap": ["HSE06", "HISS", "r²SCAN"]}, "lowest_held_charges_as_the_Fermi_level_rises_through_that_gap": {"bare": {"HSE06": ["+1", "0", "−1"], "HISS": ["+1", "0", "−1"], "TASK": ["+1", "0"], "r²SCAN": ["+1", "0"]}, "passivated": {"HSE06": ["0"], "HISS": ["0"], "r²SCAN": ["0"]}}, "charge_transition_levels_eV": {"bare": {"+1/0": {"HSE06": 2.06, "HISS": 2.41, "TASK": 1.52, "r²SCAN": 1.5}, "0/−1": {"HSE06": 3.11, "HISS": 3.63, "TASK": 3.08, "r²SCAN": 2.72}}, "passivated": "No deep level was found."}, "agreement_of_the_functionals": {"spread_of_the_binding_energy_at_mid-gap": "0.49 eV, or 15% of HSE06's binding energy", "all_give_the_reaction_with_the_elements_one_sign": true, "all_give_one_effect_on_the_gap": true}, "bare_at_mid-gap_in_HSE06": [{"charge": "+1", "net_spin_moment_mu_B": 0, "atoms": [{"atom": "Si188", "bonds_angstrom": {"O274": 1.558, "O224": 1.594, "O276": 1.622, "O244": 1.756}, "bond_angles_degrees": [87.5, 101.1, 113.5, 114.1, 117.6, 117.8], "iao_charge": 1.84, "iao_charge_in_the_clean_stack": 1.55}], "new_bonds_angstrom": {"Si188–O244": 1.76}, "largest_move_of_a_host_atom_angstrom": {"within 5 Å": 0.95, "beyond": 0.1}, "included_correction_for_periodic_images_eV": 0.2}], "passivated_in_HSE06": [{"charge": "0", "net_spin_moment_mu_B": 0, "atoms": [{"atom": "Br283", "bonds_angstrom": {"Si188": 2.177}, "iao_charge": -0.2}, {"atom": "Si188", "bonds_angstrom": {"O274": 1.596, "O276": 1.605, "O224": 1.647, "Br283": 2.177}, "bond_angles_degrees": [104.0, 107.2, 107.6, 109.0, 111.7, 116.9], "iao_charge": 1.6, "iao_charge_in_the_clean_stack": 1.55}], "new_bonds_angstrom": {"Si188–Br283": 2.18}, "largest_move_of_a_host_atom_angstrom": {"within 5 Å": 0.15, "beyond": 0.09}, "localised_orbitals": [{"eV": -1.69, "spin": "both", "filling": 1.0, "share_on_the_near_atoms": 0.42, "largest_shares": {"Br283": 0.35}}, {"eV": -1.32, "spin": "both", "filling": 1.0, "share_on_the_near_atoms": 0.94, "largest_shares": {"Br283": 0.7}}], "included_correction_for_periodic_images_eV": 0.0, "near_atoms_angstrom": {"Si188": [0.67, -0.69, -0.51], "Br283": [-0.67, 0.69, 0.51], "O276": [2.05, -0.56, 0.3], "O274": [0.18, -2.2, -0.38], "O224": [0.96, -0.39, -2.11], "O245": [1.58, 2.41, -0.85], "O248": [-1.39, -1.17, -2.43], "O259": [-2.89, -1.17, 1.1], "Si205": [-0.08, -0.79, -3.28], "O235": [-0.69, 2.56, -2.09], "Si203": [3.51, -0.65, -0.38], "Si199": [-0.72, -3.49, -0.67], "Si218": [0.37, 3.41, -1.23], "O280": [-2.29, -3.12, -0.57], "O254": [-0.33, 3.92, 0.12], "O247": [3.72, 0.77, -1.14], "O244": [3.54, -1.94, -1.36], "Si212": [-3.64, -0.53, 2.39], "O231": [-4.2, 0.94, 1.96]}}], "charges_tried_and_not_held_with_the_passivant": {"HSE06": {"+1": "a hole lay in the stack's own filled states, wholly or in part"}, "r²SCAN": {"+1": "a hole lay in the stack's own filled states, wholly or in part"}}, "run_times": ["r²SCAN relaxation in our DFT code, 6 runs (281 to 282 atoms): 48 to 122 s each on 16 vCPUs (AMD EPYC).", "search of the defect's forms with the learned potential PET-MAD, 3 runs (281 to 282 atoms): 260 to 306 s each on 16 vCPUs (AMD EPYC, Intel Xeon).", "r²SCAN single point with a search for lower states in our DFT code, 4 runs (281 to 282 atoms): 100 to 136 s each on 16 vCPUs (AMD EPYC).", "r²SCAN rough single points on the proposed forms in our DFT code, 3 runs (281 to 282 atoms): 78 to 133 s each on 16 vCPUs (AMD EPYC, Intel Xeon Platinum 8488C).", "HSE06 relaxation in our DFT code (282 atoms): 221 s on 16 vCPUs (AMD EPYC).", "HSE06 single point with a search for lower states in our DFT code, 4 runs (281 to 282 atoms): 29 to 39 s each on one H200.", "HSE06 relaxation in our DFT code, 3 runs (281 atoms): 17 to 24 s each on one H200.", "HISS single point with a search for lower states in our DFT code, 4 runs (281 to 282 atoms): 45 to 70 s each on one H200.", "TASK single point with a search for lower states in our DFT code, 4 runs (281 to 282 atoms): 84 to 143 s each on 16 vCPUs (AMD EPYC).", "r²SCAN relaxation in our DFT code, 4 runs (282 atoms): 10 to 17 s each on one H100.", "relaxations with a learned potential, and not DFT, 2 runs (282 atoms): 8 to 14 s each on one shared H100.", "r²SCAN single point with a search for lower states in our DFT code (282 atoms): 12 s on one H100.", "HSE06 relaxation in our DFT code, 2 runs (282 atoms): 17 to 29 s each on one H100.", "HSE06 single point with a search for lower states in our DFT code (282 atoms): 32 s on one H100.", "HISS single point with a search for lower states in our DFT code (282 atoms): 46 s on one H100."]}